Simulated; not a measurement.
{"formula": "Fe2TiTe3", "space_group": "P2_1/m", "property": "magnetic ground state among collinear orders", "method": {"name": "r²SCAN+rVV10", "program": "dft", "known_error": "On metals of V to Ni other than oxides and halides in our tests, it told rightly whether a magnet has a net moment or is an antiferromagnet in 82 of 96, made strong magnets' net moments 14% too large on average, and gave moments to 13 of 22 that have no magnetic order. Its competing phases and elements may have used any of our builds. Put on one zero, their energies agreed within 0.13 meV per atom in nine of ten, but about one magnetic run in fifty ended in another state."}, "notes": ["The moments are spins alone, and a site's is that within a sphere whose radius is about 0.4 of its atom's shortest bond.", "A label such as Fe1 counts that element's sites, in the structure's order.", "The values with spin–orbit coupling rest on a further run, with no atom moved and the spins started along c. All the others leave it out.", "Plain r²SCAN's moments in the antiferromagnetic metals that we tested were about right where the measured ones are large, but 1 to 2 μB too high where those are about 2 μB or less. Plain r²SCAN also gives moments, small or large, to many metals that have no magnetic order.", "r²SCAN puts the magnetic metals Cr, Fe and Co too low in energy beside many of their compounds, so this crystal's energy above the hull may be too high."], "caution": "Some of these results are doubtful; see the notes after them.", "values": {"magnetic_order": "antiferromagnetic", "kind_of_order_is_decided_in_this_method": true, "net_moment_μB_per_formula_unit": 0.0, "site_moments_μB": {"Fe1": [2.88, -2.88], "Fe2": [2.92, -2.92], "Ti": [0.68, -0.68], "Te2": [0.05, -0.05], "Te3": [0.04, -0.04]}, "with_spin_orbit": {"sizes_of_spin_moments_μB": {"Fe": 2.9, "Ti": 0.67}}, "without_it_on_the_same_k_points": {"sizes_of_spin_moments_μB": {"Fe": 2.9, "Ti": 0.67}}, "list_of_orders": [{"order": "the ground state's order (spins opposed in none of the Fe1–Fe1 pairs at 2.46 Å, all of the Fe2–Fe2 pairs at 2.88 Å, none of the Fe1–Fe2 pairs at 4.23 Å and none at 6.37 Å)", "energy_meV_per_magnetic_atom": -42}, {"order": "spins opposed in none of the Fe1–Fe1 pairs at 2.46 Å, all of the Fe2–Fe2 pairs at 2.88 Å, none of the Fe1–Fe2 pairs at 4.23 Å and all at 6.37 Å", "energy_meV_per_magnetic_atom": -39}, {"order": "spins opposed in none of the Fe1–Fe1 pairs at 2.46 Å, all of the Fe2–Fe2 pairs at 2.88 Å, half of the Fe1–Fe2 pairs at 4.23 Å and half at 6.37 Å", "energy_meV_per_magnetic_atom": -14.4}, {"order": "parallel spins on Fe1 and Fe2 with Ti opposed (0.5 μB on Ti)", "energy_meV_per_magnetic_atom": 0}, {"order": "spins opposed in all of the Fe1–Fe1 pairs at 2.46 Å, all of the Fe2–Fe2 pairs at 2.88 Å, all of the Fe1–Fe2 pairs at 4.23 Å and all at 6.37 Å (0.4 μB on Ti)", "energy_meV_per_magnetic_atom": 115}]}, "structure": {"cell": {"a": 7.828, "b": 3.706, "c": 10.396, "beta": 104.21}, "sites": [["Fe", "2e", 0.0334, 0.25, 0.4319], ["Fe", "2e", 0.6079, 0.25, 0.091], ["Ti", "2e", 0.2239, 0.25, 0.7101], ["Te", "2e", 0.5813, 0.25, 0.8346], ["Te", "2e", 0.7161, 0.25, 0.4852], ["Te", "2e", 0.949, 0.25, 0.1695]], "relaxed_in": "r²SCAN+rVV10", "starting_structure": "a calculated one from the Alexandria database"}, "ground_state": {"method": "r²SCAN+rVV10", "program": "dft", "energy_above_hull_meV_per_atom": 53}, "notes_on_the_results": {"notes": ["By their coarse meshes of k-points, the list's energies can be several meV off.", "Spins are parallel out to 2.46 Å, and opposed in all of the Fe2–Ti pairs at 2.85 Å and in all of the Fe1–Ti pairs at 2.87 Å.", "This is the lowest state found from 42 collinear starts. The list's distances and energies, per Fe or Ti atom, are from rougher runs with fewer k-points, on one structure close to the final one. With the two compared states relaxed and with the full k-points, this state lies 16.5 meV per Fe or Ti atom below the state whose large Fe spins are parallel. The list leaves out further states, from +56 up."]}}